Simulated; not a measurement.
{"formula": "Cu2CdSnS4", "space_group": "I-42m", "property": "elastic stiffness", "method": {"name": "r²SCAN, from the stresses under strains of about 1% with the atoms relaxed, at 0 K", "program": "dft", "known_error": "In our tests of r²SCAN on semiconductors and insulators without moments, the bulk modulus was typically 6% from the measured one (167 crystals), and the shear modulus 4%, mostly too high (57)."}, "notes": ["The constants are the independent ones, in Voigt's notation, with x along a and y in the plane of a and b.", "The first three moduli are a polycrystal's, as Hill's means of Reuss's and Voigt's bounds, and they give the sound speeds and the Debye temperature. The hydrostatic bulk modulus is a single crystal's, in the limit of zero pressure. The minimum conductivity is Cahill's estimate of what vibrations alone would carry in the same solid fully disordered, at high temperature, and isn't the crystal's.", "An elastically stable crystal can still have unstable vibrations.", "The values leave out spin–orbit coupling.", "The remaining notes are on the crystal's structure and ground state.", "The ground state's two gaps alone don't show whether spin–orbit coupling has inverted the bands.", "r²SCAN puts Cu's and Ag's filled d levels too high, so such a compound's gap is typically 0.6 to 1.1 eV too narrow, and can close."], "structure": {"cell": {"a": 5.583, "c": 10.879}, "sites": [["Cu", "4d", 0, 0.5, 0.25], ["Cd", "2a", 0, 0, 0], ["Sn", "2b", 0, 0, 0.5], ["S", "8i", 0.2415, 0.2415, 0.3603]], "relaxed_in": "r²SCAN", "starting_structure": "a calculated one from the Materials Project"}, "values": {"bulk_modulus_GPa": 71.9, "shear_modulus_GPa": 25.6, "young_modulus_GPa": 68.5, "poisson_ratio": 0.34, "elastically_stable": true, "elastic_constants_GPa": {"C11": 92.9, "C12": 63.7, "C13": 60.9, "C33": 90.6, "C44": 34.4, "C66": 40.1}, "density_g_per_cm3": 4.76, "hydrostatic_bulk_modulus_GPa": 71.9, "bulk_modulus_bounds_GPa": [71.9, 71.9], "shear_modulus_bounds_GPa": [23.3, 27.8], "universal_anisotropy_index": 0.98, "bulk_over_shear_modulus": 2.81, "young_moduli_along_x_y_z_GPa": [42.0, 42.0, 43.2], "linear_compressibilities_along_x_y_z_per_TPa": [4.39, 4.39, 5.14], "longitudinal_sound_speed_km_per_s": 4.72, "transverse_sound_speed_km_per_s": 2.32, "mean_sound_speed_km_per_s": 2.6, "debye_temperature_K": 280, "minimum_lattice_thermal_conductivity_W_per_m_K": 0.68}, "measured": ["Measured: density 4.77 g/cm³ (tetragonal, X-ray density).", "Measured: density 4.77 g/cm³ (tetragonal, calculated from X-ray cell)."], "ground_state": {"method": "r²SCAN", "program": "dft", "energy_above_hull_meV_per_atom": 6, "magnetic_order": "none"}, "run_times": {"this_property": ["r²SCAN relaxation in a fixed cell for the elastic constants, 4 runs (8 atoms, 12×12×12 k-mesh): from 61 s (5 steps) to 5.4 min (6 steps) on 16 vCPUs (AMD EPYC), summing to 13 min."]}}